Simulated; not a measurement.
{"formula": "RbFe(SeO3)(SeO4)", "space_group": "R-3m", "property": "surface energy and band edges", "of": {"face": "(1 0 -1 10)", "termination": "O, with O at 0.42 Å, O at 0.70 Å and Se at 0.79 Å beneath it as cut"}, "method": {"name": "r²SCAN+U (U = 2.5 eV on Fe) on a slab", "program": "dft", "known_error": "Magnets with a gap are untested, and on ten faces of other crystals ionisation energies were on average 0.8 eV too low in r²SCAN and 0.4 eV off in HSE06, and up to 1.7 and 1.1 too low. No slab in those tests had a U."}, "notes": ["The slab was started in the crystal's magnetic order, and no other was tried at the face.", "The band edges are the crystal's own, and leave out the face's states in the gap.", "The moments are sizes, for each element's outermost atoms, however deep those lie. Each is within a sphere whose radius is about 0.4 of its atom's shortest bond, so a change in that bond at the face changes the value by that alone.", "The cut isn't flat, but goes round some atoms.", "The cut breaks 10.6 Rb–O (3.11 to 3.23 Å) and 3.5 Fe–O (1.96 to 2.08 Å) bonds per nm², for the two new faces together.", "With a U, the d or f electrons at a face may have several states, and no other was sought.", "The slab is bare and stoichiometric. A learned potential (PET-OMat) chose its cut and starting positions, from which r²SCAN+U relaxed it, with its middle held. A reconstruction may have been missed.", "The remaining notes are on the crystal's structure and ground state.", "In our tests on oxides, the gap in r²SCAN with a U missed measured ones by 0.5 eV on average, and was about as often too wide as too narrow.", "r²SCAN+U can choose the wrong magnetic order, or give one to a crystal that really has none."], "caution": "Some of these results are doubtful; see the notes after them.", "values": {"surface_energy_J_per_m2": null, "ionisation_energy_eV": 7.78, "electron_affinity_eV": 5.13, "gap_at_face_eV": 1.82, "filled_surface_states_above_valence_top_eV": 0.83, "tensile_surface_stress_averaged_over_directions_N_per_m": 0.9, "outer_atoms_move_out_from_slab_middle_A": {"O": -0.58}, "moment_within_spheres_of_topmost_atoms_μB": {"Fe": 3.87}, "their_moment_within_spheres_in_the_crystal_μB": {"Fe": 3.99}}, "structure": {"cell": {"a": 5.447, "c": 40.867}, "sites": [["Rb", "3a", 0, 0, 0], ["Rb", "3b", 0, 0, 0.5], ["Fe", "6c", 0, 0, 0.0981], ["Se", "6c", 0, 0, 0.2289], ["Se", "6c", 0, 0, 0.385], ["O", "6c", 0, 0, 0.3455], ["O", "18h", 0.1594, 0.8406, 0.791], ["O", "18h", 0.1646, 0.8354, 0.6012]], "relaxed_in": "r²SCAN+U (U = 2.5 eV on Fe)", "starting_structure": "a measured one from the Crystallography Open Database", "slab": {"atoms": 264, "thickness_A": 18.5, "surface_cell": {"a": 10.89, "b": 20.8, "gamma": 90.0}}}, "ground_state": {"method": "r²SCAN+U", "program": "dft", "energy_above_hull_meV_per_atom": 0, "magnetic_order": "antiferromagnetic"}, "notes_on_the_results": {"notes": ["Relaxed in a learned potential, the crystal would itself distort in this face's cell. That may have lowered the surface energy by up to 0.04 J/m², so it isn't given as a value. The slab's free planes may have distorted too, so its other values are less sure.", "A calculation of the band edges in HSE06 failed.", "The remaining notes are on the crystal's structure and ground state.", "A non-collinear magnetic order, of which none was calculated, is likely to be lower."]}, "run_times": {"this_property": ["The learned potential PET-OMat, first guess at the structure, which DFT may not use (44 atoms): 16 s on 4 vCPUs (AMD EPYC).", "The learned potential PET-OMat, screening and relaxations of candidate slabs, 7 runs: from 9 s (at most 96 atoms) to 13 min (at most 200 atoms, 5 faces) on 16 vCPUs (Intel Xeon), summing to 41 min.", "r²SCAN+U relaxation in a fixed cell, 5 runs (spin-polarised, cell with vacuum): from 4.5 min (88 atoms, 3 k-points, 7 steps) to 22 min (88 atoms, 21 k-points, 6 steps) on 16 vCPUs (Intel Xeon), summing to 60 min.", "r²SCAN+U relaxation in a fixed cell, 2 runs (spin-polarised, cell with vacuum): 14 min (220 atoms, 4 k-points, 13 steps) and 25 min (132 atoms, 21 k-points, 8 steps) on 32 vCPUs (Intel Xeon).", "r²SCAN+U single point, 13 runs (spin-polarised): from 16 s (44 atoms, 32 k-points) to 29 min (132 atoms, 8 k-points, cell with vacuum) on 16 vCPUs, summing to 1.8 h.", "r²SCAN+U single point, 3 runs (132 atoms, 40 k-points, spin-polarised, cell with vacuum): 16 to 65 min each on 32 vCPUs (Intel Xeon), summing to 2.2 h.", "r²SCAN+U single point with band energies, 3 runs (spin-polarised): from 14 s (44 atoms, 15 k-points, bands at 1 k-point) to 27 min (264 atoms, 2 k-points, bands at 10 k-points, cell with vacuum) on 16 vCPUs (Intel Xeon), summing to 50 min.", "HSE06 single point with band energies (44 atoms, 15 k-points, bands at 2 k-points, spin-polarised): 2.1 min on 32 vCPUs (Intel Xeon).", "HSE06 single point, out of memory (176 atoms, 2 k-points, spin-polarised, cell with vacuum): 72 s on 16 vCPUs (Intel Xeon).", "HSE06 single point (88 atoms, 8 k-points, spin-polarised, cell with vacuum): 18 min on 32 vCPUs (Intel Xeon).", "Together these used 170 vCPU-hours.", "These runs were for 4 cuts of its faces together."]}}